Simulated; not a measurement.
{"formula": "BaSc2(SeO3)4", "space_group": "P-1", "property": "shifts of the vibrations at Γ with pressure", "method": {"name": "harmonic modes at Γ, from force constants by perturbation theory in r²SCAN, in cells with 2% less and more volume, with the shape and atoms relaxed", "program": "The DFT code, with our own scripts for the modes and their slopes", "known_error": "In our tests on 14 insulators without moments, half of 62 measured slopes, all under 10 cm⁻¹ per GPa, were met within 0.4, and nine in ten within 1.1."}, "notes": ["A Grüneisen parameter is −d ln ν/d ln V, and a slope is that times the frequency over the bulk modulus, both at zero pressure and 0 K.", "Under 50 cm⁻¹ neither a Grüneisen parameter nor a slope counts as a value, since a small error in the forces can change them much.", "In our tests, two codes' Grüneisen parameters differed by up to 0.15 for lines above 170 cm⁻¹, and mostly by up to 0.4 for those from 90 to 150, and none under 90 was compared. For a line near 90 cm⁻¹ that pressure softens fast, they were −5.9 and −4.4.", "Polar modes are taken at their transverse frequencies.", "The cell's angles change too, so the axes' changes needn't add up to the volume's.", "Wavevectors q are in the reciprocal axes of the conventional cell.", "The remaining notes are on the crystal's structure and ground state.", "The gap in r²SCAN is typically 20 to 30% too narrow, by our tests."], "caution": "Some of these results are doubtful; see the notes after them.", "structure": {"cell": {"a": 5.374, "b": 7.079, "c": 7.975, "alpha": 85.67, "beta": 89.52, "gamma": 85}, "sites": [["Ba", "1a", 0, 0, 0], ["Sc", "1b", 0, 0, 0.5], ["Sc", "1e", 0.5, 0.5, 0], ["Se", "2i", 0.0063, 0.5479, 0.735], ["Se", "2i", 0.4766, 0.1992, 0.687], ["O", "2i", 0.0231, 0.7119, 0.5721], ["O", "2i", 0.16, 0.6424, 0.8936], ["O", "2i", 0.2459, 0.9359, 0.2999], ["O", "2i", 0.2744, 0.03, 0.6782], ["O", "2i", 0.2976, 0.4155, 0.2095], ["O", "2i", 0.4368, 0.241, 0.895]], "relaxed_in": "r²SCAN", "starting_structure": "a calculated one from the Open Quantum Materials Database"}, "values": {"highest_mode_slope_cm-1_per_GPa": 2.3, "highest_mode_gruneisen_parameter": 0.1, "least_gruneisen_parameter_of_modes_from_50_cm-1": 0.0, "modes": [{"frequency_cm-1": 34, "symmetry": "Au", "allowed_in": "infrared", "gruneisen_parameter": null, "slope_cm-1_per_GPa": null, "kinetic_energy_and_motion": "Ba 69%, O 17%"}, {"frequency_cm-1": 70, "symmetry": "Au", "allowed_in": "infrared", "gruneisen_parameter": 0.8, "slope_cm-1_per_GPa": 1.6, "kinetic_energy_and_motion": "Ba 56%, O 17%, Se 17%"}, {"frequency_cm-1": 74, "symmetry": "Au", "allowed_in": "infrared", "gruneisen_parameter": 1.4, "slope_cm-1_per_GPa": 2.8, "kinetic_energy_and_motion": "Ba 41%, Se 26%, O 23%"}, {"frequency_cm-1": 78, "symmetry": "Ag", "allowed_in": "Raman", "gruneisen_parameter": 1.2, "slope_cm-1_per_GPa": 2.5, "kinetic_energy_and_motion": "Se 54%, O 46%; shifts SeO₃ groups"}, {"frequency_cm-1": 88, "symmetry": "Au", "allowed_in": "infrared", "gruneisen_parameter": 0.8, "slope_cm-1_per_GPa": 1.8, "kinetic_energy_and_motion": "Se 44%, O 26%, Ba 19%; shifts SeO₃ groups"}, {"frequency_cm-1": 96, "symmetry": "Au", "allowed_in": "infrared", "gruneisen_parameter": 2.1, "slope_cm-1_per_GPa": 5.4, "kinetic_energy_and_motion": "O 64%, Ba 16%; turns SeO₃ groups"}, {"frequency_cm-1": 99, "symmetry": "Ag", "allowed_in": "Raman", "gruneisen_parameter": 0.9, "slope_cm-1_per_GPa": 2.5, "kinetic_energy_and_motion": "O 73%, Se 27%; turns SeO₃ groups"}, {"frequency_cm-1": 109, "symmetry": "Ag", "allowed_in": "Raman", "gruneisen_parameter": 1.1, "slope_cm-1_per_GPa": 3.2, "kinetic_energy_and_motion": "Se 52%, O 48%; shifts SeO₃ groups"}, {"frequency_cm-1": 118, "symmetry": "Au", "allowed_in": "infrared", "gruneisen_parameter": 0.8, "slope_cm-1_per_GPa": 2.5, "kinetic_energy_and_motion": "Se 54%, O 32%; shifts SeO₃ groups"}, {"frequency_cm-1": 122, "symmetry": "Ag", "allowed_in": "Raman", "gruneisen_parameter": 0.6, "slope_cm-1_per_GPa": 2.0, "kinetic_energy_and_motion": "Se 54%, O 46%; shifts SeO₃ groups"}, {"frequency_cm-1": 127, "symmetry": "Ag", "allowed_in": "Raman", "gruneisen_parameter": 1.7, "slope_cm-1_per_GPa": 5.9, "kinetic_energy_and_motion": "Se 63%, O 37%; shifts SeO₃ groups"}, {"frequency_cm-1": 137, "symmetry": "Au", "allowed_in": "infrared", "gruneisen_parameter": 0.0, "slope_cm-1_per_GPa": 0.0, "kinetic_energy_and_motion": "Se 43%, O 36%, Sc 17%; shifts SeO₃ groups"}, {"frequency_cm-1": 142, "symmetry": "Au", "allowed_in": "infrared", "gruneisen_parameter": 0.5, "slope_cm-1_per_GPa": 1.9, "kinetic_energy_and_motion": "O 60%, Se 31%; turns SeO₃ groups"}, {"frequency_cm-1": 152, "symmetry": "Ag", "allowed_in": "Raman", "gruneisen_parameter": 0.9, "slope_cm-1_per_GPa": 3.6, "kinetic_energy_and_motion": "Se 67%, O 33%; shifts SeO₃ groups"}, {"frequency_cm-1": 158, "symmetry": "Au", "allowed_in": "infrared", "gruneisen_parameter": 0.4, "slope_cm-1_per_GPa": 1.7, "kinetic_energy_and_motion": "O 76%; turns SeO₃ groups"}, {"frequency_cm-1": 164, "symmetry": "Ag", "allowed_in": "Raman", "gruneisen_parameter": 0.5, "slope_cm-1_per_GPa": 2.4, "kinetic_energy_and_motion": "O 57%, Se 43%; shifts SeO₃ groups"}, {"frequency_cm-1": 183, "symmetry": "Au", "allowed_in": "infrared", "gruneisen_parameter": 0.83, "slope_cm-1_per_GPa": 4.1, "kinetic_energy_and_motion": "O 76%; turns SeO₃ groups"}, {"frequency_cm-1": 201, "symmetry": "Ag", "allowed_in": "Raman", "gruneisen_parameter": 0.92, "slope_cm-1_per_GPa": 4.9, "kinetic_energy_and_motion": "O 76%, Se 24%; turns SeO₃ groups"}, {"frequency_cm-1": 203, "symmetry": "Au", "allowed_in": "infrared", "gruneisen_parameter": 1.11, "slope_cm-1_per_GPa": 6.0, "kinetic_energy_and_motion": "O 71%, Se 17%; turns SeO₃ groups"}, {"frequency_cm-1": 221, "symmetry": "Ag", "allowed_in": "Raman", "gruneisen_parameter": 0.65, "slope_cm-1_per_GPa": 3.8, "kinetic_energy_and_motion": "O 74%, Se 26%; turns SeO₃ groups"}, {"frequency_cm-1": 226, "symmetry": "Au", "allowed_in": "infrared", "gruneisen_parameter": 0.78, "slope_cm-1_per_GPa": 4.7, "kinetic_energy_and_motion": "O 81%; turns SeO₃ groups"}, {"frequency_cm-1": 241, "symmetry": "Ag", "allowed_in": "Raman", "gruneisen_parameter": 0.96, "slope_cm-1_per_GPa": 6.2, "kinetic_energy_and_motion": "O 80%, Se 20%; turns SeO₃ groups"}, {"frequency_cm-1": 249, "symmetry": "Au", "allowed_in": "infrared", "gruneisen_parameter": 0.9, "slope_cm-1_per_GPa": 6.0, "kinetic_energy_and_motion": "Sc 70%, O 25%"}, {"frequency_cm-1": 263, "symmetry": "Au", "allowed_in": "infrared", "gruneisen_parameter": 0.36, "slope_cm-1_per_GPa": 2.6, "kinetic_energy_and_motion": "Sc 60%, O 36%"}, {"frequency_cm-1": 281, "symmetry": "Au", "allowed_in": "infrared", "gruneisen_parameter": 0.68, "slope_cm-1_per_GPa": 5.1, "kinetic_energy_and_motion": "Sc 63%, O 34%"}, {"frequency_cm-1": 281, "symmetry": "Ag", "allowed_in": "Raman", "gruneisen_parameter": 2.22, "slope_cm-1_per_GPa": 16.6, "kinetic_energy_and_motion": "O 96%; turns SeO₃ groups"}, {"frequency_cm-1": 297, "symmetry": "Au", "allowed_in": "infrared", "gruneisen_parameter": 0.24, "slope_cm-1_per_GPa": 1.9, "kinetic_energy_and_motion": "Sc 54%, O 33%"}, {"frequency_cm-1": 306, "symmetry": "Au", "allowed_in": "infrared", "gruneisen_parameter": 0.58, "slope_cm-1_per_GPa": 4.7, "kinetic_energy_and_motion": "O 63%, Sc 32%"}, {"frequency_cm-1": 308, "symmetry": "Ag", "allowed_in": "Raman", "gruneisen_parameter": 1.31, "slope_cm-1_per_GPa": 10.8, "kinetic_energy_and_motion": "O 90%; turns SeO₃ groups"}, {"frequency_cm-1": 336, "symmetry": "Au", "allowed_in": "infrared", "gruneisen_parameter": 0.7, "slope_cm-1_per_GPa": 6.3, "kinetic_energy_and_motion": "O 48%, Sc 47%; stretches Sc–O"}, {"frequency_cm-1": 348, "symmetry": "Au", "allowed_in": "infrared", "gruneisen_parameter": 0.34, "slope_cm-1_per_GPa": 3.1, "kinetic_energy_and_motion": "Sc 44%, O 42%"}, {"frequency_cm-1": 353, "symmetry": "Ag", "allowed_in": "Raman", "gruneisen_parameter": 0.53, "slope_cm-1_per_GPa": 5.0, "kinetic_energy_and_motion": "O 91%; bends SeO₃ groups"}, {"frequency_cm-1": 394, "symmetry": "Ag", "allowed_in": "Raman", "gruneisen_parameter": 0.42, "slope_cm-1_per_GPa": 4.4, "kinetic_energy_and_motion": "O 87%; bends SeO₃ groups"}, {"frequency_cm-1": 398, "symmetry": "Au", "allowed_in": "infrared", "gruneisen_parameter": 0.64, "slope_cm-1_per_GPa": 6.8, "kinetic_energy_and_motion": "O 69%, Sc 21%; bends SeO₃ groups"}, {"frequency_cm-1": 411, "symmetry": "Ag", "allowed_in": "Raman", "gruneisen_parameter": 0.53, "slope_cm-1_per_GPa": 5.8, "kinetic_energy_and_motion": "O 92%; bends SeO₃ groups"}, {"frequency_cm-1": 427, "symmetry": "Ag", "allowed_in": "Raman", "gruneisen_parameter": 0.56, "slope_cm-1_per_GPa": 6.4, "kinetic_energy_and_motion": "O 90%; bends SeO₃ groups"}, {"frequency_cm-1": 430, "symmetry": "Au", "allowed_in": "infrared", "gruneisen_parameter": 0.55, "slope_cm-1_per_GPa": 6.3, "kinetic_energy_and_motion": "O 81%; bends SeO₃ groups"}, {"frequency_cm-1": 440, "symmetry": "Au", "allowed_in": "infrared", "gruneisen_parameter": 0.71, "slope_cm-1_per_GPa": 8.4, "kinetic_energy_and_motion": "O 78%; bends SeO₃ groups"}, {"frequency_cm-1": 464, "symmetry": "Ag", "allowed_in": "Raman", "gruneisen_parameter": 0.47, "slope_cm-1_per_GPa": 5.9, "kinetic_energy_and_motion": "O 82%, Se 18%; bends SeO₃ groups"}, {"frequency_cm-1": 471, "symmetry": "Au", "allowed_in": "infrared", "gruneisen_parameter": 0.4, "slope_cm-1_per_GPa": 5.0, "kinetic_energy_and_motion": "O 61%, Se 20%, Sc 19%; bends SeO₃ groups"}, {"frequency_cm-1": 518, "symmetry": "Au", "allowed_in": "infrared", "gruneisen_parameter": 0.38, "slope_cm-1_per_GPa": 5.3, "kinetic_energy_and_motion": "O 67%, Se 19%; bends SeO₃ groups"}, {"frequency_cm-1": 524, "symmetry": "Ag", "allowed_in": "Raman", "gruneisen_parameter": 0.4, "slope_cm-1_per_GPa": 5.5, "kinetic_energy_and_motion": "O 83%, Se 17%; bends SeO₃ groups"}, {"frequency_cm-1": 669, "symmetry": "Au", "allowed_in": "infrared", "gruneisen_parameter": 0.01, "slope_cm-1_per_GPa": 0.1, "kinetic_energy_and_motion": "O 81%, Se 18%; stretches Se–O antisymmetrically"}, {"frequency_cm-1": 687, "symmetry": "Ag", "allowed_in": "Raman", "gruneisen_parameter": 0.12, "slope_cm-1_per_GPa": 2.3, "kinetic_energy_and_motion": "O 83%, Se 17%; stretches Se–O antisymmetrically"}, {"frequency_cm-1": 701, "symmetry": "Au", "allowed_in": "infrared", "gruneisen_parameter": 0.1, "slope_cm-1_per_GPa": 1.9, "kinetic_energy_and_motion": "O 82%, Se 17%; stretches Se–O antisymmetrically"}, {"frequency_cm-1": 709, "symmetry": "Au", "allowed_in": "infrared", "gruneisen_parameter": 0.29, "slope_cm-1_per_GPa": 5.5, "kinetic_energy_and_motion": "O 81%, Se 19%; stretches Se–O antisymmetrically"}, {"frequency_cm-1": 720, "symmetry": "Ag", "allowed_in": "Raman", "gruneisen_parameter": 0.23, "slope_cm-1_per_GPa": 4.5, "kinetic_energy_and_motion": "O 84%, Se 16%; stretches Se–O antisymmetrically"}, {"frequency_cm-1": 726, "symmetry": "Ag", "allowed_in": "Raman", "gruneisen_parameter": 0.33, "slope_cm-1_per_GPa": 6.4, "kinetic_energy_and_motion": "O 83%, Se 17%; stretches Se–O antisymmetrically"}, {"frequency_cm-1": 731, "symmetry": "Au", "allowed_in": "infrared", "gruneisen_parameter": 0.24, "slope_cm-1_per_GPa": 4.7, "kinetic_energy_and_motion": "O 82%, Se 18%; stretches Se–O antisymmetrically"}, {"frequency_cm-1": 829, "symmetry": "Ag", "allowed_in": "Raman", "gruneisen_parameter": 0.03, "slope_cm-1_per_GPa": 0.7, "kinetic_energy_and_motion": "O 87%; stretches Se–O"}, {"frequency_cm-1": 837, "symmetry": "Au", "allowed_in": "infrared", "gruneisen_parameter": 0.17, "slope_cm-1_per_GPa": 3.8, "kinetic_energy_and_motion": "O 91%; stretches Se–O symmetrically"}, {"frequency_cm-1": 847, "symmetry": "Ag", "allowed_in": "Raman", "gruneisen_parameter": 0.09, "slope_cm-1_per_GPa": 2.1, "kinetic_energy_and_motion": "O 91%; stretches Se–O"}, {"frequency_cm-1": 859, "symmetry": "Au", "allowed_in": "infrared", "gruneisen_parameter": 0.11, "slope_cm-1_per_GPa": 2.5, "kinetic_energy_and_motion": "O 89%; stretches Se–O symmetrically"}, {"frequency_cm-1": 882, "symmetry": "Ag", "allowed_in": "Raman", "gruneisen_parameter": 0.1, "slope_cm-1_per_GPa": 2.3, "kinetic_energy_and_motion": "O 91%; stretches Se–O"}], "bulk_modulus_GPa": 37, "percent_change_of_axes_for_1_percent_of_volume": {"a": 0.11, "b": 0.62, "c": 0.21}}, "ground_state": {"method": "r²SCAN", "program": "dft", "energy_above_hull_meV_per_atom": 0, "magnetic_order": "none"}, "notes_on_the_results": {"notes": ["Its harmonic spectrum, by frozen waves, has a mode of 16i cm⁻¹ at q = (0, 0, 1/2), so the crystal may distort at 0 K, and all of this is for the undistorted structure."]}, "run_times": {"this_property": ["r²SCAN relaxation in a fixed cell, 9 runs (19 atoms, 144 k-points): from 24 s (4 steps) to 45 s (5 steps) on 16 vCPUs (AMD EPYC), summing to 5.3 min.", "r²SCAN DFPT Γ-point phonons with their ground state, 3 runs (19 atoms, 36 k-points): 41 to 49 s each on 16 vCPUs (AMD EPYC), summing to 2.3 min.", "Together these used 2.0 vCPU-hours."]}}